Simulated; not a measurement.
{"formula": "Al5As3S3", "space_group": "Pmm2", "property": "phonon spectrum", "method": {"name": "harmonic phonons by finite displacements in r²SCAN", "program": "The DFT code for the forces and phonopy 4.13 for the dynamical matrices, with our own scripts for the force constants, their interpolation and the sums", "known_error": "In our tests of r²SCAN on insulators without moments, the highest optical frequency at Γ, without any longitudinal shift, was typically 1.3% from the measured one (91 crystals) and the entropy at 298 K 1.2% (62), with nine in ten within about 6 and 4%, but one soft polar mode was 30% too low. Those tests had phonopy's usual interpolation, and not this one, which hasn't been tested against measurement. It's least sure for the softest sound waves, which it can make too stiff or too soft, and so for the displacements, above all in layers, chains or molecules."}, "notes": ["The force constants are from frozen waves at 8 distinct wavevectors, on a superlattice that is at least 7 Å across.", "The LO–TO splitting is from Born charges and ε∞ found by perturbation theory with r²SCAN.", "The optical frequencies at Γ are without the shift of the longitudinal modes.", "On a superlattice under 10 Å across the displacements may be off by 5% or more, since it has few of the long waves on which they rest.", "The sums over the modes are given whether or not the crystal survives to each temperature, and leave out anharmonicity and thermal expansion.", "An instability between the calculated wavevectors could be missed, as could a weak one to a uniform strain.", "The Debye temperature is that of a Debye spectrum with the same mean frequency, and can lie far from the usual one, which rests on the sound waves.", "Wavevectors q are in the reciprocal axes of the conventional cell.", "The remaining notes are on the crystal's structure and ground state.", "The gap in r²SCAN is typically 20 to 30% too narrow, by our tests."], "structure": {"cell": {"a": 3.878, "b": 11.617, "c": 5.583}, "sites": [["Al", "1a", 0, 0, 0], ["Al", "2g", 0, 0.3462, 0.0311], ["Al", "2h", 0.5, 0.1755, 0.5045], ["As", "1c", 0.5, 0, 0.2621], ["As", "2g", 0, 0.178, 0.7641], ["S", "1b", 0, 0.5, 0.8066], ["S", "2h", 0.5, 0.3367, 0.2687]], "relaxed_in": "r²SCAN", "starting_structure": "a calculated one, made by putting other elements into a structure from the Materials Project or the Crystallography Open Database and relaxing it with the learned potential PET-OMat"}, "values": {"has_imaginary_modes": false, "highest_frequency_cm-1": 552, "optical_frequencies_at_gamma_cm-1": [64, 80, 85, 100, 122, 123, 123, 125, 141, 170, 183, 184, 202, 267, 271, 333, 334, 345, 350, 359, 360, 368, 372, 373, 381, 382, 411, 434, 501, 519], "highest_longitudinal_frequency_at_gamma_cm-1": 551, "frequencies_at_zone_boundary_cm-1": {"q = (0, 1/2, 0)": [24, 34, 50, 64, 71, 92, 96, 109, 123, 124, 130, 136, 171, 173, 186, 212, 265, 269, 333, 335, 349, 350, 359, 365, 366, 368, 373, 386, 394, 427, 435, 498, 552], "q = (0, 0, 1/2)": [71, 72, 80, 83, 86, 89, 92, 104, 106, 114, 120, 133, 138, 184, 207, 228, 261, 265, 332, 334, 347, 354, 359, 359, 367, 372, 377, 390, 399, 428, 443, 511, 511], "q = (0, 1/2, 1/2)": [72, 78, 80, 81, 88, 90, 92, 106, 108, 113, 114, 138, 147, 176, 200, 219, 266, 269, 332, 334, 350, 354, 355, 359, 367, 372, 385, 386, 397, 430, 441, 508, 511], "q = (1/2, 0, 1/2)": [80, 84, 88, 91, 121, 131, 132, 137, 160, 166, 168, 169, 174, 207, 242, 244, 279, 292, 338, 345, 347, 353, 355, 356, 356, 359, 373, 378, 386, 406, 414, 474, 488], "q = (1/2, 1/2, 1/2)": [90, 93, 93, 108, 114, 118, 125, 152, 153, 155, 168, 169, 171, 210, 239, 247, 283, 289, 344, 345, 346, 350, 353, 356, 357, 359, 374, 376, 382, 408, 412, 472, 490], "q = (1/2, 0, 0)": [91, 103, 109, 110, 116, 126, 129, 135, 150, 155, 156, 164, 170, 202, 223, 243, 272, 286, 336, 336, 345, 347, 351, 354, 359, 360, 378, 397, 410, 415, 428, 476, 489], "q = (1/2, 1/2, 0)": [103, 107, 107, 112, 120, 125, 126, 141, 142, 153, 154, 165, 171, 196, 218, 246, 277, 284, 333, 341, 345, 347, 352, 353, 358, 360, 377, 390, 415, 419, 426, 476, 489]}, "dispersion_cm-1": {"(ζ, 0, 0)": {"ζ = 0": [0, 0, 0, 64, 82, 85, 101, 122, 123, 125, 126, 141, 170, 183, 184, 202, 267, 271, 334, 343, 345, 350, 359, 360, 368, 372, 381, 382, 411, 428, 434, 501, 519], "ζ = 1/4*": [56, 76, 89, 100, 106, 108, 115, 119, 129, 153, 166, 169, 175, 179, 207, 212, 267, 268, 341, 345, 345, 349, 351, 355, 363, 365, 375, 398, 412, 416, 428, 486, 503], "ζ = 1/2": [91, 103, 109, 110, 116, 126, 129, 135, 150, 155, 156, 164, 170, 202, 223, 243, 272, 286, 336, 336, 345, 347, 351, 354, 359, 360, 378, 397, 410, 415, 428, 476, 489]}, "(0, ζ, 0)": {"ζ = 0": [0, 0, 0, 64, 81, 85, 100, 122, 123, 124, 125, 141, 170, 183, 184, 202, 267, 272, 333, 334, 346, 350, 360, 362, 368, 372, 373, 382, 394, 429, 434, 501, 551], "ζ = 1/4*": [16, 22, 41, 57, 79, 86, 99, 116, 123, 125, 130, 138, 167, 180, 185, 207, 266, 271, 333, 335, 347, 350, 359, 362, 368, 370, 373, 384, 394, 428, 434, 499, 552], "ζ = 1/2": [24, 34, 50, 64, 71, 92, 96, 109, 123, 124, 130, 136, 171, 173, 186, 212, 265, 269, 333, 335, 349, 350, 359, 365, 366, 368, 373, 386, 394, 427, 435, 498, 552]}, "(0, 0, ζ)": {"ζ = 0": [0, 0, 0, 64, 81, 85, 100, 123, 123, 123, 125, 141, 170, 184, 185, 202, 267, 271, 333, 334, 345, 350, 359, 366, 368, 373, 381, 382, 406, 411, 441, 508, 519], "ζ = 1/4*": [43, 50, 72, 73, 78, 86, 92, 97, 118, 119, 121, 149, 152, 181, 209, 211, 264, 268, 333, 334, 349, 352, 360, 363, 370, 370, 377, 386, 401, 420, 442, 509, 514], "ζ = 1/2": [71, 72, 80, 83, 86, 89, 92, 104, 106, 114, 120, 133, 138, 184, 207, 228, 261, 265, 332, 334, 347, 354, 359, 359, 367, 372, 377, 390, 399, 428, 443, 511, 511]}}, "density_of_states": {"bin_width_cm-1": 40, "percent_of_modes": [0, 5, 16, 12, 9, 6, 6, 1, 19, 13, 7, 1, 5, 0]}, "mean_frequency_cm-1": 258, "mean_frequency_by_element_cm-1": {"Al": 313, "As": 181, "S": 243}, "debye_temperature_of_the_mean_frequency_K": 495, "widest_gap_cm-1": 40, "branch_groups": [{"branches": 16, "range_cm-1": [0, 247], "kinetic_energy_percent": {"As": 43, "S": 32, "Al": 25}}, {"branches": 2, "range_cm-1": [257, 292], "kinetic_energy_percent": {"S": 54, "Al": 25, "As": 22}}, {"branches": 13, "range_cm-1": [332, 443], "kinetic_energy_percent": {"Al": 71, "S": 16, "As": 13}}, {"branches": 2, "range_cm-1": [472, 552], "kinetic_energy_percent": {"Al": 62, "S": 38}}], "zero_point_energy_meV_per_atom": 48.0, "vibrational_free_energy_meV_per_atom": {"50 K": 48, "100 K": 45, "200 K": 32, "298 K": 10, "600 K": -97, "1000 K": -297}, "vibrational_entropy_J_per_K_mol_atoms": {"50 K": 2.1, "100 K": 7.3, "200 K": 17.4, "298 K": 25.4, "600 K": 41.5, "1000 K": 53.9}, "isochoric_heat_capacity_J_per_K_mol_atoms": {"50 K": 4.6, "100 K": 10.8, "200 K": 18.4, "298 K": 21.5, "600 K": 24.0, "1000 K": 24.6}, "isochoric_specific_heat_at_298_K_J_per_g_K": 0.518, "mean_on_site_force_constant_N_per_m": {"Al": 180, "As": 190, "S": 143}, "rms_displacement_along_one_axis_at_298_K_Å": {"Al": 0.095, "As": 0.088, "S": 0.104}, "rms_displacement_along_one_axis_at_0_K_Å": {"Al": 0.052, "As": 0.041, "S": 0.055}, "rms_displacement_by_axis_at_298_K_Å": {"Al": {"a": 0.095, "b": 0.093, "c": 0.098}, "As": {"a": 0.088, "b": 0.088, "c": 0.09}, "S": {"a": 0.112, "b": 0.098, "c": 0.102}}}, "ground_state": {"method": "r²SCAN", "program": "dft", "energy_above_hull_meV_per_atom": 25, "magnetic_order": "none"}, "notes_on_the_results": {"notes": ["For the interpolation, each force constant, apart from the dipoles' part, which is summed by Ewald's method, is shared among its pair's periodic images, with weights that fall as the seventh power of their distance, and the shares are then adjusted to meet Born and Huang's conditions of rotational invariance and zero stress. That leaves the modes at the superlattice's own wavevectors as they were calculated.", "The zone's boundary is listed only where a wave doubles the cell. The softest mode there has 60% of its kinetic energy on As, 30% on Al and 11% on S, and moves the atoms mostly along a.", "The dispersion's lines are in the reciprocal axes of the conventional cell, and run from Γ up to the wave that doubles the primitive cell. A point with * is interpolated, which is least sure for the lowest branches, and can make a real mode imaginary, or an imaginary one real. At ζ = 0 the longitudinal modes have their shift for that direction. On a superlattice under 10 Å across, a low mode with * can be off by half or more, as one was in our test of HfVGe."]}, "run_times": {"this_property": ["r²SCAN single point, 23 runs (11 atoms, 96 k-points): 25 to 44 s each on 4 vCPUs (Intel Xeon), summing to 13 min.", "r²SCAN single point, 69 runs (22 atoms, 48 k-points): 8 to 47 s each on 16 vCPUs, summing to 19 min.", "r²SCAN DFPT permittivity and Born charges with their ground state (11 atoms, 64 k-points, further k-points of its own for the field's response): 61 s on 4 vCPUs (AMD EPYC 9R45).", "phonopy, phonon spectrum and thermal properties from given force constants (11 atoms): 4 s on 4 vCPUs (Intel Xeon).", "phonopy, phonon spectrum and thermal properties from given force constants (11 atoms): 10 s on 1 vCPU (Intel Xeon).", "phonopy, phonon density of states from given force constants (11 atoms): 2 s on 1 vCPU (Intel Xeon).", "phonopy, phonon dispersion from given force constants (11 atoms): 1 s on 1 vCPU (Intel Xeon).", "Together these used 6.1 vCPU-hours."]}}